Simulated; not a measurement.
{"formula": "ScMoSi", "space_group": "Pnma", "property": "Bader charges", "method": {"name": "r²SCAN, with Bader's analysis of the density", "program": "our DFT code", "known_error": "In our tests on over 100 crystals, our DFT code's and VASP's mean charges of an element differed by 0.01 e in the median, and by about 0.3 e at most, in perchlorates, where our DFT code's match a calculation with all the electrons."}, "notes": ["A Bader charge is not an oxidation state: in a salt it's usually smaller, and in an alloy it also counts how the atoms share the space.", "Our own script averages the atoms' charges, and gives any maximum of the density on a bond between two like atoms of a non-metal or metalloid to those atoms.", "Electrons between the atoms, as in an electride, count as an atom's unless the density has a maximum there."], "values": {"mean_charges_e": {"Sc": 1.51, "Mo": -0.19, "Si": -1.31}, "mean_basin_volumes_Å3": {"Sc": 11.0, "Mo": 19.1, "Si": 20.6}}, "structure": {"cell": {"a": 7.044, "b": 3.514, "c": 8.182}, "sites": [["Sc", "4c", 0.0442, 0.25, 0.1656], ["Mo", "4c", 0.1253, 0.25, 0.5588], ["Si", "4c", 0.2571, 0.25, 0.8627]], "relaxed_in": "r²SCAN", "starting_structure": "a calculated one from the Open Quantum Materials Database"}, "ground_state": {"method": "r²SCAN", "program": "our DFT code", "energy_above_hull_meV_per_atom": 0, "magnetic_order": "none"}, "run_times": {"this_property": ["Our DFT code, r²SCAN single point with Bader charges (12 atoms, 400 k-points): 44 s on 4 vCPUs (AMD EPYC)."]}}